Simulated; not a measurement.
{"formula": "LaRh2Al2", "space_group": "P4/nmm", "property": "Bader charges", "method": {"name": "r²SCAN, with Bader's analysis of the density", "program": "our DFT code", "known_error": "In our tests on over 100 crystals, our DFT code's and VASP's mean charges of an element differed by 0.01 e in the median, and by about 0.3 e at most, in perchlorates, where our DFT code's match a calculation with all the electrons."}, "notes": ["Sites are numbered by element in the order of the structure's list, and are given only where an element's atoms differ by 0.05 e or more.", "A Bader charge is not an oxidation state: in a salt it's usually smaller, and in an alloy it also counts how the atoms share the space.", "Our own script averages the atoms' charges, and gives any maximum of the density on a bond between two like atoms of a non-metal or metalloid to those atoms.", "Electrons between the atoms, as in an electride, count as an atom's unless the density has a maximum there."], "values": {"mean_charges_e": {"La": 1.57, "Rh": -2.37, "Al": 1.58}, "charges_of_unlike_sites_e": {"Rh1": -1.92, "Rh2": -2.81, "Al1": 1.52, "Al2": 1.64}, "mean_basin_volumes_Å3": {"La": 21.2, "Rh": 28.0, "Al": 8.6}}, "structure": {"origin_choice": 2, "cell": {"a": 4.317, "c": 10.123}, "sites": [["La", "2c", 0.25, 0.25, 0.24], ["Rh", "2a", 0.75, 0.25, 0], ["Rh", "2c", 0.25, 0.25, 0.63], ["Al", "2b", 0.75, 0.25, 0.5], ["Al", "2c", 0.25, 0.25, 0.883]], "relaxed_in": "r²SCAN", "starting_structure": "a calculated one from the Open Quantum Materials Database"}, "ground_state": {"method": "r²SCAN", "program": "our DFT code", "energy_above_hull_meV_per_atom": 43, "magnetic_order": "none"}, "run_times": {"this_property": ["Our DFT code, r²SCAN single point with Bader charges (10 atoms, 486 k-points): 34 s on 4 vCPUs (AMD EPYC)."]}}